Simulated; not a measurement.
{"formula": "C11H16O6", "space_group": "P2_1", "property": "band gap", "method": {"name": "HSE06, without phonons or spin–orbit coupling, but for the values that name the coupling", "program": "dft", "known_error": "In our tests on crystals of molecules or rare-gas atoms, HSE06's gap was 2 to 4.6 eV narrower than our G₀W₀'s and 3.8 narrower than one measured band gap, though 0.3 above one edge of absorption."}, "notes": ["Coordinates of k are in the reciprocal axes of the conventional cell."], "structure": {"cell": {"a": 7.693, "b": 8.361, "c": 9.248, "beta": 96.57}, "sites": [["C", "2a", 0.0682, 0, 0.3217], ["C", "2a", 0.0919, 0.5863, 0.636], ["C", "2a", 0.1505, 0.7145, 0.7484], ["C", "2a", 0.1581, 0.6979, 0.0056], ["C", "2a", 0.216, 0.5976, 0.1356], ["C", "2a", 0.2445, 0.4721, 0.6149], ["C", "2a", 0.2827, 0.0507, 0.8378], ["C", "2a", 0.3018, 0.8118, 0.7027], ["C", "2a", 0.3522, 0.144, 0.9697], ["C", "2a", 0.4152, 0.5586, 0.6139], ["C", "2a", 0.4443, 0.7092, 0.6572], ["H", "2a", 0.0238, 0.5976, 0.425], ["H", "2a", 0.0396, 0.9389, 0.2176], ["H", "2a", 0.0407, 0.7927, 0.7644], ["H", "2a", 0.1132, 0.9107, 0.4032], ["H", "2a", 0.1108, 0.5131, 0.1489], ["H", "2a", 0.1731, 0.0865, 0.3133], ["H", "2a", 0.1238, 0.3045, 0.4933], ["H", "2a", 0.2515, 0.8912, 0.6139], ["H", "2a", 0.2558, 0.3851, 0.7045], ["H", "2a", 0.2423, 0.198, 0.0163], ["H", "2a", 0.2351, 0.6718, 0.2328], ["H", "2a", 0.3329, 0.5289, 0.1214], ["H", "2a", 0.4333, 0.2418, 0.9364], ["H", "2a", 0.4311, 0.0716, 0.0498], ["H", "2a", 0.4297, 0.266, 0.3488], ["H", "2a", 0.5195, 0.4892, 0.5743], ["O", "2a", 0.0494, 0.6738, 0.5039], ["O", "2a", 0.0742, 0.8205, 0.006], ["O", "2a", 0.1622, 0.0943, 0.7507], ["O", "2a", 0.2079, 0.3901, 0.4799], ["O", "2a", 0.2067, 0.6328, 0.8826], ["O", "2a", 0.3704, 0.9128, 0.824]], "relaxed_in": "r²SCAN+rVV10", "starting_structure": "a measured one from the Crystallography Open Database"}, "values": {"band_gap_eV": 5.82, "gap_type": "indirect, but nearly direct", "valence_top_at": "zone-boundary point k = (0, 0, 0.5)", "conduction_bottom_at": "zone-boundary point k = (0.5, 0, −0.5)", "least_direct_gap_eV": 5.83, "least_direct_gap_at": "zone-boundary point k = (0.5, 0, −0.5)", "band_gap_with_spin_orbit_eV": 5.82}, "ground_state": {"method": "r²SCAN+rVV10", "program": "dft", "energy_above_hull_meV_per_atom": 193, "band_gap_eV": 4.68, "magnetic_order": "none"}, "notes_on_the_results": {"notes": ["Spin–orbit coupling doesn't change the gap in r²SCAN on this structure, and so is taken not to change HSE06's.", "The remaining notes are on the crystal's structure and ground state.", "Its volume ends 7% smaller than in the measured structure from which it began. The calculation leaves out thermal and zero-point expansion."]}, "run_times": {"this_property": ["HSE06 single point with band energies (66 atoms, 12 k-points, bands at 6 k-points): 42 s on 16 vCPUs (Intel Xeon).", "r²SCAN single point, 2 runs (66 atoms): 15 s (3×3×3 k-mesh) and 38 s (72 k-points) on 16 vCPUs.", "r²SCAN single point with band energies, 3 runs (66 atoms, 3×3×3 k-mesh): from 11 s (bands at 10 k-points) to 65 s (bands at 70 k-points) on 16 vCPUs, summing to 1.8 min.", "r²SCAN+SOC single point with band energies (66 atoms, 3×3×3 k-mesh, with a search for the band edges over many further k-points): 2.9 min on 16 vCPUs (AMD EPYC).", "Together these used 1.7 vCPU-hours.", "Of these, the runs added for a study of the band edges with spin–orbit coupling (methods run: r²SCAN, r²SCAN+SOC) used 89 vCPU-minutes.", "A calculation may also rest on runs that weren't added for it."]}}